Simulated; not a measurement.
{"formula": "Sc4AuGeC", "space_group": "Cmcm", "property": "orbital make-up of the electronic states", "method": {"name": "r²SCAN, with Löwdin's projections of the states", "program": "our DFT code", "known_error": "In our tests on 61 crystals, our DFT code and VASP agreed within 0.05 eV on a centre and 1 point on a share nine times in ten, but another choice of orbitals often changes a share by 10 to 60% of itself, and typically moves a centre by 0.1 eV, or by 0.3 for an early metal's d and 0.7 for a metal's p."}, "notes": ["Our DFT code projects the states on free atoms' orbitals, made orthogonal by Löwdin's method, and our own script averages over energy, so counts and shares are approximate.", "A shell's centre is the mean energy of the middle 80% of its filled states, over all its element's atoms, and its marks are the means around their 10% and 90% points. Its count includes its share of the bonds, so a formally empty shell has one too.", "Energies are from the Fermi level, and states are counted down to −12 eV, or −17 for Sc 3d, Ge 4s, Ge 4p and C 2p. A shell may have gaps between its marks, so its centre is a mean and needn't be a level. Weight in a distant band can pull a mark far out, and the centre too.", "Densities of states are of both spins, and are converged to about 5%, except beside narrow peaks and in dips. Those at the Fermi level are averaged over about 0.1 eV, so beside a steep edge they take in its tail.", "The rest of the states lies in shells that aren't named, such as most elements' outer s, or in no orbital, as between the atoms. Most metals' empty p shells aren't projected on, so their neighbours' counts and shares take in part of that weight.", "The d shell of Sc is wide enough to take in part of the neighbours' states, so its weight in the filled states and at the Fermi level can be too high.", "These states are calculated without spin–orbit coupling, which would split Au 5d."], "values": {"filled_shells": {"Sc 3d": {"electrons_per_atom": 1.8, "centre_eV": -1.98, "lower_mark_eV": null, "upper_mark_eV": -0.2}, "Au 5d": {"electrons_per_atom": 9.6, "centre_eV": -4.9, "lower_mark_eV": -5.2, "upper_mark_eV": -4.5}, "Ge 4s": {"electrons_per_atom": 1.5, "centre_eV": -8.31, "lower_mark_eV": -8.5, "upper_mark_eV": -6.5}, "Ge 4p": {"electrons_per_atom": 3.5, "centre_eV": -1.87, "lower_mark_eV": -3.6, "upper_mark_eV": -1.0}, "C 2p": {"electrons_per_atom": 3.5, "centre_eV": -2.38, "lower_mark_eV": -3.9, "upper_mark_eV": -1.2}}, "states_at_the_fermi_level_per_eV_per_atom": 0.44, "mean_states_per_eV_per_atom_in_ranges_from_the_fermi_level": {"−1.5 to 0 eV": 0.59, "−0.3 to 0 eV": 0.8, "0 to 0.3 eV": 0.32, "0 to 1.5 eV": 0.51}, "shares_at_the_fermi_level_percent": {"Sc 3d": 70, "Ge 4p": 3, "C 2p": 2, "Au 5d": 1, "the rest": 23}, "states_at_the_fermi_level_per_eV_per_atom_of_its_element": {"Sc 3d": 0.55, "Au 5d": 0.045, "Ge 4s": 0.007, "Ge 4p": 0.088, "C 2p": 0.075}}, "structure": {"cell": {"a": 6.289, "b": 13.641, "c": 6.263}, "sites": [["Sc", "4c", 0, 0.0814, 0.25], ["Sc", "4c", 0, 0.4173, 0.25], ["Sc", "8d", 0.25, 0.25, 0], ["Au", "4c", 0, 0.8859, 0.25], ["Ge", "4c", 0, 0.6198, 0.25], ["C", "4c", 0, 0.2503, 0.25]], "relaxed_in": "r²SCAN", "starting_structure": "a calculated one from the Alexandria database"}, "ground_state": {"method": "r²SCAN", "program": "our DFT code", "energy_above_hull_meV_per_atom": 81, "magnetic_order": "none"}, "notes_on_the_results": {"notes": ["Part of Sc 3d lies far down, among the s bands, which pull its lower mark down to −6.3 eV, so that isn't given as a value.", "Within 1.5 eV of the Fermi level the density of states, per eV and atom and averaged over about 0.1 eV, is highest (1.04) at the lower end of that range. Within 1.5 eV of the Fermi level it is lowest (0.099) at −0.70 eV."]}, "run_times": {"this_property": ["Our DFT code, r²SCAN single point with density of states (14 atoms, 6×6×6 k-mesh, 1,584-point k-mesh for the density of states): 69 s on 16 vCPUs (Intel Xeon)."]}}